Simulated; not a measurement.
{"formula": "Y3Pt2Zn9", "space_group": "Immm", "property": "orbital make-up of the electronic states", "method": {"name": "r²SCAN, with Löwdin's projections of the states", "program": "our DFT code", "known_error": "In our tests on 61 crystals, our DFT code and VASP agreed within 0.05 eV on a centre and 1 point on a share nine times in ten, but another choice of orbitals often changes a share by 10 to 60% of itself, and typically moves a centre by 0.1 eV, or by 0.3 for an early metal's d and 0.7 for a metal's p."}, "notes": ["Our DFT code projects the states on free atoms' orbitals, made orthogonal by Löwdin's method, and our own script averages over energy, so counts and shares are approximate.", "A shell's centre is the mean energy of the middle 80% of its filled states, over all its element's atoms, and its marks are the means around their 10% and 90% points. Its count includes its share of the bonds, so a formally empty shell has one too.", "In our tests against measurement (in arXiv:1505.05245 and arXiv:2007.11150), r²SCAN put the d states of Zn and Cd 1.6 to 3.2 eV too high.", "Energies are from the Fermi level, and states are counted down to −12 eV, or −17 for Y 4d and Zn 3d. A shell may have gaps between its marks, so its centre is a mean and needn't be a level. Weight in a distant band can pull a mark far out, and the centre too.", "Densities of states are of both spins, and are converged to about 5%, except beside narrow peaks and in dips. Those at the Fermi level are averaged over about 0.1 eV, so beside a steep edge they take in its tail.", "The d shell of Y is wide enough to take in part of the neighbours' states, so its weight in the filled states and at the Fermi level can be too high.", "These states are calculated without spin–orbit coupling, which would split Pt 5d."], "caution": "Some of these results are doubtful; see the notes after them.", "values": {"filled_shells": {"Y 4d": {"electrons_per_atom": 2.7, "centre_eV": -2.33, "lower_mark_eV": -6.5, "upper_mark_eV": -0.3}, "Pt 5d": {"electrons_per_atom": 9.2, "centre_eV": -3.41, "lower_mark_eV": -5.3, "upper_mark_eV": -2.1}, "Zn 3d": {"electrons_per_atom": 10.0, "centre_eV": -7.49, "lower_mark_eV": -8.0, "upper_mark_eV": -6.9}}, "states_at_the_fermi_level_per_eV_per_atom": 0.41, "mean_states_per_eV_per_atom_in_ranges_from_the_fermi_level": {"−1.5 to 0 eV": 0.45, "−0.3 to 0 eV": 0.44, "0 to 0.3 eV": 0.42, "0 to 1.5 eV": 0.39}, "shares_at_the_fermi_level_percent": {"Y 4d": 50, "Pt 5d": 6, "Zn 3d": 2, "the rest": 43}, "states_at_the_fermi_level_per_eV_per_atom_of_its_element": {"Y 4d": 0.95, "Pt 5d": 0.17, "Zn 3d": 0.01}}, "structure": {"cell": {"a": 4.225, "b": 8.858, "c": 12.977}, "sites": [["Y", "2a", 0, 0, 0], ["Y", "4i", 0, 0, 0.31], ["Pt", "4h", 0, 0.2087, 0.5], ["Zn", "2d", 0.5, 0, 0.5], ["Zn", "8l", 0, 0.2794, 0.1288], ["Zn", "8l", 0, 0.3594, 0.3278]], "relaxed_in": "r²SCAN", "starting_structure": "a calculated one from the Alexandria database"}, "ground_state": {"method": "r²SCAN", "program": "our DFT code", "energy_above_hull_meV_per_atom": 39, "magnetic_order": "none"}, "notes_on_the_results": {"notes": ["Within 1.5 eV of the Fermi level the density of states, per eV and atom and averaged over about 0.1 eV, is highest (0.52) at −0.40 eV. Within 1.5 eV of the Fermi level it is lowest (0.25) at +1.45 eV.", "The rest of the states lies in shells that aren't named, such as most elements' outer s, or in no orbital, as between the atoms. At the Fermi level it is so large that the named shells are a poor description. Most metals' empty p shells aren't projected on, so their neighbours' counts and shares take in part of that weight."]}, "run_times": {"this_property": ["Our DFT code, r²SCAN single point with density of states (14 atoms, 9×9×9 k-mesh, 17×17×17 k-mesh for the density of states): 1.9 min on 16 vCPUs (AMD EPYC)."]}}